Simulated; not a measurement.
{"formula": "Sc4SnN3", "space_group": "P6_3/mmc", "property": "band gap", "method": {"name": "HSE06, without phonons or spin–orbit coupling, but for the values that name the coupling", "program": "dft", "known_error": "In our tests HSE06 closed several narrow gaps, of up to 0.3 eV, and an optical one of 0.75 eV. A zero can also be false where the real crystal has a lower symmetry."}, "notes": ["The calculation keeps the crystal's symmetry, so it could miss a gap that needs orbitals or charges to order, or atoms to pair."], "values": {"band_gap_eV": 0.0, "band_gap_with_spin_orbit_eV": 0.0}, "structure": {"cell": {"a": 3.241, "c": 24.748}, "sites": [["Sc", "4e", 0, 0, 0.1511], ["Sc", "4f", "1/3", "2/3", 0.0503], ["Sn", "2c", "1/3", "2/3", 0.25], ["N", "2a", 0, 0, 0], ["N", "4f", "1/3", "2/3", 0.6067]], "relaxed_in": "r²SCAN", "starting_structure": "a guess, made by putting other elements into a known structure and scaling its cell"}, "ground_state": {"method": "r²SCAN", "program": "dft", "energy_above_hull_meV_per_atom": 4, "band_gap_eV": 0.0, "band_gap_with_spin_orbit_eV": 0.0, "magnetic_order": "none"}, "notes_on_the_results": {"notes": ["When HSE06 is made self-consistent with spin–orbit coupling, there is still no gap."]}, "run_times": {"this_property": ["HSE06 single point with band energies (16 atoms, 162 k-points, bands at 4 k-points): 71 s on 16 vCPUs (AMD EPYC).", "r²SCAN+SOC single point with band energies (16 atoms, 200 k-points, with a search for the band edges over many further k-points): 17 s on 16 vCPUs (AMD EPYC).", "HSE06+SOC single point with band energies (16 atoms, 162 k-points, bands at 3 k-points): 5.5 min on 32 vCPUs (AMD EPYC).", "Together these used 3.3 vCPU-hours."]}}